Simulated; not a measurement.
{"formula": "YPO4", "space_group": "P2_1/c", "property": "surface energy and band edges", "of": {"face": "(0 0 1)", "termination": "O, with 2 O at 0.56 Å beneath it as cut"}, "method": {"name": "r²SCAN on a slab, with HSE06 for the band edges that are marked so", "program": "dft", "known_error": "In our tests on ten faces, ionisation energies were on average 0.4 eV off in HSE06 and 0.8 in r²SCAN, and up to 1.1 and 1.7 too low (MgO), and seven faces' affinities 0.3 and 0.4 eV off on average, and up to 0.9 and 1.2; the surface energy is untested."}, "notes": ["The band edges are the crystal's own, and leave out the face's states in the gap.", "The cut breaks 14.1 Y–O (2.33 to 2.53 Å) bonds per nm², for the two new faces together.", "The slab is bare and stoichiometric. A learned potential (PET-OMat) chose its cut and starting positions, from which r²SCAN relaxed it, with its middle held. A reconstruction may have been missed.", "The remaining notes are on the crystal's structure and ground state.", "The gap in r²SCAN is typically 20 to 30% too narrow, by our tests."], "caution": "Some of these results are doubtful; see the notes after them.", "values": {"surface_energy_J_per_m2": 0.76, "ionisation_energy_eV": 8.2, "electron_affinity_eV": 1.81, "ionisation_energy_hse06_eV": 9.06, "electron_affinity_hse06_eV": 1.44, "gap_at_face_eV": 5.73, "filled_surface_states_above_valence_top_eV": 0.45, "empty_surface_states_below_conduction_bottom_eV": 0.22, "tensile_surface_stress_averaged_over_directions_N_per_m": 2.8, "outer_atoms_move_out_from_slab_middle_A": {"O": -0.01}}, "structure": {"cell": {"a": 6.292, "b": 6.777, "c": 7.912, "beta": 126.18}, "sites": [["Y", "4e", 0.1887, 0.1522, 0.2816], ["P", "4e", 0.311, 0.6603, 0.1981], ["O", "4e", 0.1208, 0.6616, 0.6144], ["O", "4e", 0.1807, -0.0014, 0.7475], ["O", "4e", 0.3447, 0.5993, 0.028], ["O", "4e", 0.4054, 0.2085, 0.1178]], "relaxed_in": "r²SCAN", "starting_structure": "a calculated one from the Materials Cloud three-dimensional crystals database, as copied in the data set Massive Atomic Diversity", "slab": {"atoms": 72, "thickness_A": 19.2, "surface_cell": {"a": 6.29, "b": 6.78, "gamma": 90.0}}}, "ground_state": {"method": "r²SCAN", "program": "dft", "energy_above_hull_meV_per_atom": 38, "magnetic_order": "none"}, "notes_on_the_results": {"notes": ["The gap is wider than any in our tests, so the band edges may be off by more than in those.", "Another cut of this face gives 0.84 J/m².", "The remaining notes are on the crystal's structure and ground state.", "The crystal lies 38 meV per atom above another structure of this formula, a measured one (COD 1530427) in space group I4_1/amd."]}, "run_times": {"this_property": ["The learned potential PET-OMat, first guess at the structure, which DFT may not use (24 atoms): 17 s on 4 vCPUs (Intel Xeon).", "The learned potential PET-OMat, screening and relaxations of candidate slabs, 3 runs (at most 128 atoms): from 2.5 min (1 face) to 12 min (15 faces) on 16 vCPUs (Intel Xeon), summing to 17 min.", "r²SCAN relaxation in a fixed cell, 8 runs (cell with vacuum): from 21 s (72 atoms, 9 k-points, 5 steps) to 54 s (120 atoms, 6 k-points, 5 steps) on 16 vCPUs, summing to 4.9 min.", "r²SCAN single point, 9 runs (cell with vacuum): from 19 s (72 atoms, 4 k-points) to 59 s (120 atoms, 12 k-points) on 16 vCPUs (Intel Xeon), summing to 4.3 min.", "r²SCAN single point, 6 runs: from 15 s (24 atoms, 48 k-points) to 30 s (48 atoms, 4 k-points, cell with vacuum) on 4 vCPUs (Intel Xeon), summing to 2.2 min.", "r²SCAN single point with band energies, 4 runs (cell with vacuum): from 49 s (72 atoms, 16 k-points, bands at 20 k-points) to 2.7 min (120 atoms, 12 k-points, bands at 17 k-points) on 16 vCPUs (Intel Xeon), summing to 5.5 min.", "r²SCAN single point with band energies, 2 runs (24 atoms, bands at 1 k-point): 9 s (3×3×3 k-mesh) and 12 s (30 k-points) on 4 vCPUs (Intel Xeon).", "HSE06 single point with band energies (24 atoms, 3×3×3 k-mesh, bands at 3 k-points): 21 s on 16 vCPUs (Intel Xeon).", "HSE06 single point, 4 runs (4 k-points, cell with vacuum): from 39 s (48 atoms) to 80 s (72 atoms) on 16 vCPUs (Intel Xeon), summing to 3.6 min.", "Together these used 9.8 vCPU-hours.", "These runs were for 4 cuts of its faces together."]}}